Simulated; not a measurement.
{"formula": "KIrIn3", "space_group": "Pm-3m", "property": "electric field gradients and quadrupole couplings", "method": {"name": "r²SCAN", "program": "dft", "known_error": "In our tests on 74 crystals, 83 quadrupole couplings of various elements lay typically 10% from the measured ones, and within 25% four times in five, though small ones can be far off."}, "notes": ["The gradients are for atoms at rest. Vzz is the tensor's principal value of largest size. A coupling is the size of eQVzz/h, for the isotope's tabulated quadrupole moment Q (Stone, IAEA, INDC(NDS)-0833, 2021).", "Spin–orbit coupling is left out, which can move the gradients at and beside Ir and In. In our tests it moved some heavy elements' by next to nothing, and Bi's in Bi₂Se₃ by over half."], "structure": {"cell": {"a": 5.206}, "sites": [["K", "1a", 0, 0, 0], ["Ir", "1b", 0.5, 0.5, 0.5], ["In", "3c", 0, 0.5, 0.5]], "relaxed_in": "r²SCAN", "starting_structure": "a calculated one from the Open Quantum Materials Database"}, "values": {"sites": {"K": {"Vzz_1e21_V_per_m2": 0.0}, "Ir": {"Vzz_1e21_V_per_m2": 0.0}, "In": {"Vzz_1e21_V_per_m2": -39.2, "asymmetry": 0.0, "Vzz_axis": "along ⟨100⟩ (towards a neighbouring Ir)", "isotope": "115In", "quadrupole_coupling_size_MHz": 731, "highest_NQR_line_MHz": 122}}}, "ground_state": {"method": "r²SCAN", "program": "dft", "energy_above_hull_meV_per_atom": 0, "magnetic_order": "none"}, "notes_on_the_results": {"notes": ["Among the atoms of In, Vzz lies along 3 different directions.", "By Löwdin's projections, In's p orbital along the axis of Vzz holds 0.89 electrons, and the two across it 0.55 each on average. These counts move charge from anions to cations, so they compare only between sites with like neighbours, and to about 0.03 electron. In our tests such counts followed large changes of a gradient, but not always those of about 10%."]}, "run_times": {"this_property": ["r²SCAN single point with electric field gradients, 2 runs (5 atoms): 17 s (2,916 k-points) and 18 s (1,372 k-points) on 4 vCPUs (Intel Xeon).", "r²SCAN single point (5 atoms, 686 k-points): 8 s on 4 vCPUs (Intel Xeon).", "Together these used 2.9 vCPU-minutes."]}}